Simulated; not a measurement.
{"formula": "RbYO2", "space_group": "R-3m", "property": "electronic permittivity and Born charges", "method": {"name": "HSE06 perturbation theory, with the ions held, on the structure from r²SCAN", "program": "dft", "known_error": "In our tests of HSE06 on 19 crystals without moments, the electronic permittivity was typically 2% from the measured one, and at worst 35% too low."}, "notes": ["The indices and the reflectance, at normal incidence, hold well below the gap and above the vibrations, and the polarisability is by Clausius and Mossotti's relation. A single permittivity is a mean over directions, and the single index and the reflectance follow from the mean electronic permittivity. The principal indices are listed lowest first, and the birefringence is their spread.", "Tensors have x along a and y in the plane of a and b, and a Born tensor is that of the atom at its site's listed position, with a row for each direction of the field.", "The structure's stability wasn't tested in HSE06.", "The remaining notes are on the crystal's structure and ground state.", "The gap in r²SCAN is typically 20 to 30% too narrow, by our tests."], "values": {"electronic_permittivity": 3.3, "refractive_index": 1.82, "principal_refractive_indices": [1.763, 1.845, 1.845], "birefringence": 0.082, "reflectance_below_the_gap": 0.084, "electronic_polarisability_Å3_per_formula_unit": 7.09, "electronic_permittivity_tensor": [[3.4, 0, 0], [0, 3.4, 0], [0, 0, 3.11]], "born_charges_e": [{"site": "Rb", "mean": 1.27, "tensor": [[1.07, 0, 0], [0, 1.07, 0], [0, 0, 1.67]]}, {"site": "Y", "mean": 3.54, "tensor": [[4.04, 0, 0], [0, 4.04, 0], [0, 0, 2.53]]}, {"site": "O", "mean": -2.4, "tensor": [[-2.56, 0, 0], [0, -2.56, 0], [0, 0, -2.1]]}]}, "structure": {"cell": {"a": 3.482, "c": 19.517}, "sites": [["Rb", "3a", 0, 0, 0], ["Y", "3b", 0, 0, 0.5], ["O", "6c", 0, 0, 0.2253]], "relaxed_in": "r²SCAN", "starting_structure": "a calculated one from the Materials Project"}, "ground_state": {"method": "r²SCAN", "program": "dft", "energy_above_hull_meV_per_atom": 0, "magnetic_order": "none"}, "run_times": {"this_property": ["HSE06 single point (4 atoms, 49 k-points): 3 s on 16 vCPUs (AMD EPYC).", "HSE06 DFPT permittivity and Born charges with their ground state (4 atoms, 49 k-points, further k-points of its own for the field's response): 16 s on 16 vCPUs (AMD EPYC).", "Together these used 5.1 vCPU-minutes."]}}